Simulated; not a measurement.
{"compound": "Co(C10H20N3S2)3", "formula": "C30H60CoN9S6", "g_per_mol": 798.2, "ligands_with_charges_guessed_from_their_bond_lengths": {"C10H20N3S2": "CCN(CC)C(=S)N=C([S-])N(CC)CC, bound by 2 S"}, "crystal": "The start is a measured structure (at 100 K, Ramasamy et al., 2010, doi:10.1021/cm1010345; COD 4000887). As it's used here, it's in P2_1/c and is made of molecules, with 4 C30H60CoN9S6 in a primitive cell.", "method": "Plane-wave PAW DFT in VASP 6.6.1, at 520 eV, without spin–orbit coupling. rev-vdW-DF2 relaxed the crystal, with its cell and in its starting symmetry unless a mode at Γ proved clearly unstable, and the free molecule. r²SCAN-D4, r²SCAN+rVV10 and, in all but the dearest crystals, PBE0-D4 are single points on those structures. The compound is taken to stay this crystal and to evaporate whole: melting, other crystal forms, the loss of a ligand and decomposition weren't calculated, so a value doesn't show that it can be sublimed. Each molecule is in a cube that keeps it over 9 Å from its images, with a dipole correction. The crystal's k-mesh is 2×2×1 for its energies, in a primitive cell of 9.5×9.6×42.6 Å, and repeats over at least 10.5 Å for its relaxation. This crystal has no PBE0-D4, as it would probably have taken over 10 hours on the one machine of 32 CPUs that a run has. No larger or smaller molecule was tried in the vapour. Its vibrations weren't calculated, so it has no vapour pressure, and the crystal's stability is untested.", "known_errors": ["In a check against measurements, rev-vdW-DF2 met our marks for enthalpies and temperatures, but missed our mark for changes between like compounds. They're mostly halides, carbonyls, cyclopentadienyls and β-diketonates, with no amide or alkoxide. Some vibrations, single points and gases' shapes were redone after its first scores.", "On 69 measured crystals the enthalpy's mean error was 13% in rev-vdW-DF2, 13% in r²SCAN-D4, 19% in r²SCAN+rVV10 and 11% in PBE0-D4, with biases of +8%, +3%, +17% and +3%. Part of that is the measurements', as two of one compound differ by 13% on average, in the 39 that have several. In rev-vdW-DF2 the change between 92 like pairs was off by 14 kJ/mol (81% of its mean size), with the right sign in 40 of the 53 changes of 10 kJ/mol or more.", "On 29, the kelvins at which a measured pressure is reached were off by 8%, 12%, 8% and 12%, in that order of methods, and the pressures by a mean 1.0, 1.6, 1.0 and 1.7 powers of ten. For the 16 metal-organics, hypothetical packings included, log10 of the calculated pressure over the measured one averaged +1.2, +1.9, +0.1 and +2.4, and 9 M(acac)3's entropies of sublimation were 12 to 20% too high, which r²SCAN+rVV10's high enthalpies offset.", "Hypothetical packings were off by 24% in 25 enthalpies and 15% in 6 temperatures, in rev-vdW-DF2. The worst temperature, ZrBr4's, was off by -44%.", "A second DFT program, our DFT code, repeated 44 early crystals' static energies on the same structures. It differed by a mean 1.5% in r²SCAN+rVV10, but was always lower in rev-vdW-DF2: by 4 to 7% for compounds with carbon, and by up to 18% for halides.", "In small crystals, 680 eV (six tested) or finer grids (five) moved the static energies by 0.6% at most. Another 3 Å on the least vacuum and the mesh's least repeat (eleven) moved them by up to 0.3%, or 2% in SbI3. A larger cell for the vibrations moved six crystals' entropies by up to 1.6%, and their lowest optical modes by up to 7%, but in 39 whose first cell had forces of over 0.04 eV/Å it moved the entropy by up to 6%, and in 17 of those a low mode by 10 to 58%. ", "For a random 30 early molecules of over 35 atoms, a longer search of the gas's shapes, from another seed, gained at most 0.6 kJ/mol (0.3% of the static energy). "], "spin": {"net_unpaired_electrons": "0", "about": "The lowest that was found in r²SCAN, for the molecule in its starting shape. It's held in both phases, with the crystal's molecules parallel.", "others_in_kJ_per_mol_above_it": {"2": 115, "4": 193}}, "sublimation": [{"change": "Co(C10H20N3S2)3, crystal → Co(C10H20N3S2)3, gas", "static_energy_kJ_per_mol": {"rev-vdW-DF2": 264.7, "r²SCAN-D4": 232.7, "r²SCAN+rVV10": 271.2, "range": "38.5 kJ/mol, 15% of their mean size"}, "enthalpy_at_298_K_kJ_per_mol_guessed_as_2RT_less": {"rev-vdW-DF2": 259.8, "r²SCAN-D4": 227.7, "r²SCAN+rVV10": 266.3, "range": "38.6 kJ/mol, 15% of their mean size"}}], "parts_of_the_first_static_energy_kJ_per_mol": {"parting_the_rigid_molecules_in_rev-vdW-DF2": 292.1, "their_relaxing_in_the_gas_in_rev-vdW-DF2": -27.4, "the_D4_term_of_r²SCAN-D4": 153.4}, "in_rev-vdW-DF2": {"mean_bonds_Å": {"measured": {"Co–S": 2.255}, "relaxed_crystal": {"Co–S": 2.248}, "gas": {"Co–S": 2.24}}, "crystal": {"density_g_per_cm3": 1.378, "short_contacts_between_molecules_Å": {"S···H": 2.63, "H···H": 2.12, "C···H": 2.77}, "space_group": "P2_1/c", "hall_symbol": "-P 2ybc", "cell_Å_and_degrees": [9.513, 42.632, 9.573, 90.0, 97.577, 90.0], "fractional_sites": "Co 0.2940 0.6414 0.3574; S 0.3771 0.5932 0.3154; S 0.4065 0.6419 0.5769; S 0.4845 0.6616 0.2706; S 0.2126 0.6900 0.3920; S 0.1918 0.6449 0.1328; S 0.0986 0.6229 0.4361; N 0.3751 0.5775 0.5948; N 0.4905 0.7108 0.4605; N 0.0028 0.5975 0.1742; N 0.2896 0.5412 0.4318; N 0.4926 0.6031 0.7849; N 0.6998 0.6963 0.3906; N 0.3154 0.7408 0.5293; N 0.0738 0.6013 0.9568; N 0.8525 0.5956 0.3399; C 0.3452 0.5704 0.4590; C 0.4244 0.6049 0.6502; C 0.5574 0.6913 0.3826; C 0.3515 0.7142 0.4636; C 0.0843 0.6122 0.0922; C 0.9823 0.6047 0.3061; C 0.3556 0.5079 0.2392; C 0.1110 0.5301 0.5890; C 0.4112 0.5591 0.9269; C 0.6850 0.6420 0.8521; C 0.8371 0.6928 0.1870; C 0.7996 0.7121 0.6336; C 0.4508 0.7838 0.4292; C 0.0899 0.7701 0.4599; C 0.0626 0.6459 0.7868; C 0.0199 0.5437 0.9416; C 0.7598 0.5481 0.2045; C 0.7497 0.5732 0.5459; C 0.2443 0.5294 0.2901; C 0.2554 0.5213 0.5473; C 0.5284 0.5726 0.8504; C 0.5357 0.6308 0.8697; C 0.7954 0.6771 0.3188; C 0.7677 0.7217 0.4789; C 0.4200 0.7662 0.5608; C 0.1728 0.7474 0.5632; C 0.1445 0.6172 0.8491; C 0.9693 0.5771 0.9077; C 0.7446 0.5833 0.2297; C 0.8033 0.6022 0.4756; H 0.4535 0.5211 0.2304; H 0.3163 0.4979 0.1350; H 0.3819 0.4883 0.3134; H 0.1146 0.5543 0.6301; H 0.0808 0.5140 0.6701; H 0.0285 0.5291 0.4967; H 0.3862 0.5744 0.0130; H 0.4436 0.5360 0.9727; H 0.3148 0.5558 0.8514; H 0.7649 0.6239 0.8873; H 0.7127 0.6632 0.9153; H 0.6916 0.6476 0.7409; H 0.7425 0.6978 0.1106; H 0.9096 0.6774 0.1376; H 0.8939 0.7150 0.2131; H 0.7005 0.7065 0.6760; H 0.8535 0.7313 0.6964; H 0.8696 0.6914 0.6457; H 0.4954 0.7681 0.3549; H 0.5278 0.8027 0.4603; H 0.3542 0.7947 0.3736; H 0.1434 0.7931 0.4619; H 0.0788 0.7608 0.3517; H 0.9834 0.7742 0.4894; H 0.1221 0.6576 0.7104; H 0.0458 0.6626 0.8706; H 0.9581 0.6391 0.7313; H 0.1173 0.5382 0.8962; H 0.0409 0.5403 0.0562; H 0.9371 0.5268 0.8987; H 0.8660 0.5427 0.1776; H 0.6804 0.5402 0.1170; H 0.7429 0.5346 0.2988; H 0.7167 0.5802 0.6474; H 0.8330 0.5552 0.5656; H 0.6560 0.5630 0.4820; H 0.2228 0.5497 0.2195; H 0.1437 0.5165 0.2927; H 0.3391 0.5239 0.6374; H 0.2559 0.4968 0.5104; H 0.6266 0.5759 0.9242; H 0.5524 0.5563 0.7679; H 0.5283 0.6250 0.9809; H 0.4581 0.6496 0.8395; H 0.7425 0.6546 0.2911; H 0.8915 0.6723 0.3940; H 0.6988 0.7425 0.4673; H 0.8666 0.7275 0.4364; H 0.5185 0.7561 0.6165; H 0.3764 0.7825 0.6333; H 0.1855 0.7578 0.6699; H 0.1167 0.7249 0.5665; H 0.1574 0.6000 0.7658; H 0.2509 0.6242 0.8982; H 0.9430 0.5802 0.7930; H 0.8725 0.5814 0.9566; H 0.7515 0.5964 0.1318; H 0.6405 0.5884 0.2631; H 0.7163 0.6197 0.4586; H 0.8916 0.6131 0.5445"}, "gas": {"Co(C10H20N3S2)3": {"search": "The learned potential OrbMol-v2 relaxed 72 shaken starts, with any groups turned, and no other isomer tried. DFT relaxed the shape that it has in the crystal's start, and the potential's lowest. The second ended lower, by 8.8 kJ/mol.", "ligand_atoms_at_bonding_distance": "Co has 6 S", "dipole_D": 3.55, "structure_Å": "Co 0.652 -0.008 -0.051; S -0.539 -1.820 0.520; S -0.401 1.191 1.504; S 2.252 -0.685 1.405; S 1.889 1.774 -0.615; S 1.790 -1.193 -1.577; S -0.793 0.695 -1.582; N -2.743 -0.230 1.045; N 2.781 1.950 2.007; N -0.554 -1.702 -2.972; N -3.118 -2.289 0.149; N -2.861 1.640 2.340; N 2.761 0.479 3.743; N 3.386 3.603 0.563; N 1.107 -3.259 -3.072; N -2.229 -0.274 -3.565; C -2.209 -1.359 0.575; C -2.080 0.788 1.602; C 2.593 0.694 2.403; C 2.724 2.421 0.756; C 0.670 -2.060 -2.571; C -1.158 -0.530 -2.745; C -2.508 -4.702 0.367; C -5.195 -1.341 -0.831; C -5.183 1.903 1.496; C -1.796 2.667 4.342; C 2.068 2.501 5.061; C 0.921 -0.977 4.625; C 5.551 3.689 1.784; C 2.212 5.278 -0.846; C 3.560 -3.497 -3.473; C -0.603 -5.003 -3.568; C -3.417 -2.274 -4.463; C -2.677 2.120 -4.122; C -2.731 -3.507 -0.559; C -4.554 -2.080 0.343; C -4.272 1.343 2.588; C -2.346 2.872 2.930; C 3.201 1.579 4.608; C 2.420 -0.802 4.375; C 4.128 4.232 1.658; C 3.386 4.307 -0.718; C 2.347 -3.897 -2.634; C 0.367 -3.960 -4.122; C -2.483 -1.099 -4.747; C -3.122 0.865 -3.370; H -1.673 -4.501 1.053; H -2.264 -5.599 -0.224; H -3.407 -4.922 0.964; H -4.724 -0.356 -0.952; H -6.274 -1.200 -0.656; H -5.071 -1.904 -1.769; H -5.077 2.996 1.412; H -6.239 1.680 1.719; H -4.925 1.454 0.527; H -2.575 2.287 5.021; H -1.420 3.618 4.750; H -0.966 1.946 4.321; H 1.551 2.919 4.186; H 2.474 3.331 5.663; H 1.332 1.964 5.678; H 0.535 -0.210 5.313; H 0.731 -1.966 5.072; H 0.367 -0.914 3.676; H 5.527 2.611 2.000; H 6.090 4.199 2.598; H 6.116 3.841 0.852; H 2.251 5.800 -1.815; H 1.261 4.730 -0.785; H 2.235 6.036 -0.048; H 3.406 -3.732 -4.538; H 4.453 -4.043 -3.131; H 3.753 -2.420 -3.376; H -0.081 -5.744 -2.943; H -1.373 -4.515 -2.955; H -1.098 -5.542 -4.391; H -2.972 -2.931 -3.703; H -3.589 -2.860 -5.380; H -4.395 -1.924 -4.097; H -2.610 1.934 -5.205; H -1.693 2.451 -3.762; H -3.400 2.935 -3.961; H -1.814 -3.284 -1.125; H -3.535 -3.730 -1.282; H -4.696 -1.512 1.271; H -5.017 -3.073 0.474; H -4.531 1.780 3.567; H -4.392 0.255 2.666; H -3.174 3.602 2.941; H -1.560 3.269 2.268; H 3.949 2.160 4.051; H 3.699 1.127 5.481; H 2.978 -0.845 5.323; H 2.788 -1.620 3.740; H 3.571 4.070 2.591; H 4.144 5.315 1.456; H 3.362 3.566 -1.529; H 4.345 4.844 -0.794; H 2.187 -4.987 -2.690; H 2.511 -3.630 -1.579; H 1.109 -4.442 -4.781; H -0.179 -3.214 -4.714; H -1.519 -1.463 -5.128; H -2.920 -0.441 -5.517; H -3.177 1.071 -2.289; H -4.126 0.553 -3.706"}}}, "run_times": ["r²SCAN single point on a molecule, to choose its spin, in VASP, 3 runs (106 atoms): 218 to 433 s each on 32 vCPUs (AMD EPYC).", "rev-vdW-DF2 relaxation of a crystal and its cell in VASP, 2 runs (424 atoms): 15,729 to 16,808 s each on 32 vCPUs (AMD EPYC, Intel Xeon).", "single points on a crystal, up to r²SCAN+rVV10, in VASP (424 atoms): 12,460 s on 32 vCPUs (AMD EPYC).", "rev-vdW-DF2 single point on a molecule in its crystal's shape, in VASP (106 atoms): 681 s on 32 vCPUs (AMD EPYC).", "a search of a molecule's shapes, with the learned potential OrbMol-v2 (106 atoms): 1,164 s on 8 vCPUs (AMD EPYC).", "rev-vdW-DF2 relaxation of a molecule in VASP, 2 runs (106 atoms): 2,655 to 4,065 s each on 32 vCPUs (AMD EPYC).", "single points on a molecule, up to r²SCAN+rVV10, in VASP (106 atoms): 1,336 s on 32 vCPUs (Intel Xeon).", "single points on a molecule, up to PBE0, in VASP (106 atoms): 2,021 s on 32 vCPUs (AMD EPYC)."]}